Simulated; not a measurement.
{"formula": "LiVTeO6", "space_group": "P-31c", "property": "band gap", "method": {"name": "HSE06, without phonons or spin–orbit coupling, but for the values that name the coupling", "program": "dft", "known_error": "In our tests on 25 oxides of early transition metals to which it gave 2 to 4 eV, HSE06 missed the measured gap, mostly an edge of absorption, by 0.4 eV on average, and was usually too wide."}, "notes": ["HSE06's band edges were sought on its k-mesh, at points where the ground state's bands lie at or near their edges, and where its own levels pointed to a narrower gap. So a place that symmetry doesn't fix is usually taken from those bands, and is only rough.", "The change that spin–orbit coupling makes to the gap is from HSE06 made self-consistent with it.", "Coordinates of k are in the reciprocal axes of the conventional cell."], "structure": {"cell": {"a": 5.03, "c": 9.363}, "sites": [["Li", "2b", 0, 0, 0], ["V", "2c", "1/3", "2/3", 0.25], ["Te", "2d", "2/3", "1/3", 0.25], ["O", "12i", 0.0068, 0.3745, 0.1383]], "relaxed_in": "r²SCAN", "starting_structure": "a calculated one from the Alexandria database"}, "values": {"band_gap_eV": 2.84, "gap_type": "indirect", "valence_top_at": "near k = (0.19, 0.16, 0.07)", "conduction_bottom_at": "Γ", "least_direct_gap_eV": 3.0, "least_direct_gap_at": "Γ", "band_gap_with_spin_orbit_eV": 2.84, "least_direct_gap_with_spin_orbit_eV": 3.0}, "ground_state": {"method": "r²SCAN", "program": "dft", "energy_above_hull_meV_per_atom": 66, "band_gap_eV": 1.77, "band_gap_with_spin_orbit_eV": 1.77, "magnetic_order": "none"}, "run_times": {"this_property": ["HSE06 single point with band energies, 2 runs (18 atoms): 16 s (32 k-points, bands at 1 k-point) and 50 s (48 k-points, bands at 3 k-points) on 16 vCPUs (Intel Xeon).", "HSE06+SOC single point with band energies (18 atoms, 32 k-points, bands at 1 k-point): 3.5 min on 16 vCPUs (Intel Xeon).", "Together these used 73 vCPU-minutes."]}}